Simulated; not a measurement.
{"formula": "CsSnPS4", "space_group": "Pnma", "property": "band gap under pressure", "method": {"name": "r²SCAN+rVV10, from cells of slightly less and more volume with the shape and atoms relaxed, at 0 K", "program": "dft", "known_error": "In our tests of r²SCAN on nine mostly stiff crystals without moments, the gap's dE/d ln V was on average 1.0 eV from the measured one and its dE/dP 7 meV per GPa, though a soft crystal's error per GPa can be many times that."}, "notes": ["The slopes leave out spin–orbit coupling, which can change them.", "The remaining notes are on the crystal's structure and ground state.", "The gap in r²SCAN+rVV10 is typically 20 to 30% too narrow, by our tests."], "caution": "The crystal's structure or ground state is in some doubt; see the notes after the results.", "values": {"gap_slope_with_pressure_meV_per_GPa": -133, "gap_slope_with_log_volume_eV": 2.64, "least_direct_gap_slope_with_log_volume_eV": 2.79, "hydrostatic_bulk_modulus_GPa": 19.9}, "structure": {"cell": {"a": 18.311, "b": 6.667, "c": 6.194}, "sites": [["Cs", "4c", 0.204, 0.25, 0.1156], ["Sn", "4c", 0.5009, 0.25, 0.7867], ["P", "4c", 0.4043, 0.25, 0.3093], ["S", "4c", 0.0169, 0.25, 0.1445], ["S", "4c", 0.3522, 0.25, 0.5955], ["S", "8d", 0.1217, 0.4992, 0.6351]], "relaxed_in": "r²SCAN+rVV10", "starting_structure": "a calculated one from the Materials Project"}, "ground_state": {"method": "r²SCAN+rVV10", "program": "dft", "energy_above_hull_meV_per_atom": 16, "band_gap_eV": 2.11, "band_gap_with_spin_orbit_eV": 2.09, "magnetic_order": "none"}, "notes_on_the_results": {"notes": ["With 2% less and more volume (steps of 0.02 in ln V), and the shape and atoms relaxed, the pressure changes by +0.43 and −0.37 GPa, which is a bulk modulus of 19.9 GPa. Each 1% of volume changes a by 0.36%, b by 0.20% and c by 0.44%.", "The r²SCAN+rVV10 gap changes by −52 meV when squeezed and by +54 meV when stretched, so dE/d ln V is 2.64 eV and dE/dP is −133.0 meV per GPa.", "The least direct gap changes by −55 meV when squeezed and by +57 meV when stretched, so its dE/d ln V is 2.79 eV and its dE/dP is −140.5 meV per GPa.", "The remaining notes are on the crystal's structure and ground state.", "The crystal's relaxation moved far from the starting structure."]}, "run_times": {"this_property": ["r²SCAN+rVV10 relaxation in a fixed cell, 8 runs (28 atoms, 60 k-points): from 27 s (4 steps) to 53 s (7 steps) on 16 vCPUs (AMD EPYC), summing to 5.0 min.", "r²SCAN+rVV10 single point with band energies, 3 runs (28 atoms, 12 k-points, bands at 27 k-points): 14 to 20 s each on 16 vCPUs, summing to 53 s.", "Together these used 94 vCPU-minutes."]}}